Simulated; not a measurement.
{"series": "Guests put into the same voids of amorphous W₄N, in which only the guest changes", "guest": "Pt", "host": "amorphous W₄N", "what": "One extra Pt atom, put in turn into each cell's roomiest void and the roomiest that lies 4.5 Å or more from that, and the lowest way that was found out of the place in which it comes to rest. That can be the site of a host atom, which it has pushed away. These are single hops, often uphill or with neighbours moving too, and not a path across the film.", "method": "Plane-wave PAW DFT in our DFT code, in neutral cells at the host's own lattice, with a Gaussian smearing of 0.1 eV and no vibrational terms. r²SCAN relaxed the atoms to about 0.025 eV/Å, and ran climbing-image elastic bands to 0.06, at the one k-point (¼, ¼, ¼) and without the program's default test that a top has only one unstable direction. Its energies are single points with a search for lower electronic states, on a shifted 2×2×2 mesh, with a smooth cutoff centred on 570 eV, and are extrapolated to no smearing. PBEsol and RPBE have the same structures, scaled to the host's volume in that functional, with no relaxation or search of their own, so a very low barrier can come out negative. They start from r²SCAN's state, or for a foreign guest from V to Ni afresh, with a moment on it.", "search": "The learned potential PET-MAD-S 1.6 let the guest fall, up to six times, to any lower state that it found within 2 Å or behind a barrier under 0.3 eV. It then pulled it in up to 16 directions until it rested in a well 2 Å or more away, and relaxed up to six of those paths. r²SCAN ran up to four of the lowest. From r²SCAN's start, another learned potential then made bands to up to 32 points around the guest, and r²SCAN ran up to three of the lowest. Where r²SCAN met a lower start, both searches proposed again from there, for up to six rounds in all. r²SCAN's lowest band from the last start that moves the guest 1.8 Å or more is given, with any that ends in a well preferred.", "definitions": "The solution energy is the cell's with the guest, less the host's and that of an atom of the guest's element. Where the host relaxed to a lower state once the guest was taken out, that state is the reference (host_settled_by_eV). The barrier is the path's top over its start, and the top over the element is the sum of those two. Any settling of the glass along the path counts in its top and end. Where the guest's resting place includes the chief moves of a still lower state, which the same cell reached once a guest was taken out in another run, that one is the reference (host_settled_in_another_run_by_eV). An element's reference is its crystal, relaxed in each functional: face-centred cubic Pt. A rate is (kT/h) exp(−barrier/kT), with that prefactor assumed, for a guest that is already at the start. It ignores the hop back, and so is no rate of diffusion. Neighbours lie within 0.45 Å of the sum of the two covalent radii. Charges and volumes are Bader's, and are null where the program warned of unstable basins at or beside the guest, and for Be, whose charges proved erratic. Moments are Hirshfeld's, and in a host that is otherwise no magnet a small one on the cell alone may be an artefact. atoms_near lists those within 3.6 Å of the guest, by their x, y and z from it in Å. band is at the one k-point, and gives each image's distance of the guest from its start in Å, and its energy in eV. Of the other bands, an unfinished one was usually stopped as too high, so its top is no saddle, and one to no well ends under 0.05 eV below its top. band's_warnings are the program's own codes. estimated_change_at_a_relaxed_volume_eV comes from the pressures and the bulk modulus, and isn't included in any value.", "lab_check": "This missed its check. It rests on three loose measurements of Cu's activation energy, with a mark of 25% on average. The last probably includes the energy of solution, and our mean top over the element is 58% under it. We found no value that we could use for amorphous Ta–N, Ta–Si–N, Ti–Si–N, W–N or a carbide. In 32 scored cases in metallic glasses the same barrier was on average 53% off, and too low in all. So these single hops' barriers and rates shouldn't be taken for those of long-range diffusion. No solution energy was checked.", "known_errors": "Sites differ, so in nitrides and carbides a case's mean solution energy has a standard error of about 0.24 eV (34% of its typical size), and its mean barrier one of 0.23 eV (18%). In other hosts those are 0.16 eV (26%) and 0.18 eV (16%). A missed path leaves a barrier too high, and a missed site leaves a solution energy too high and usually its barrier too low. A settling of the glass that no run exposed counts as binding, and leaves a solution energy too low. The later rounds of the search lowered the first round's top by over 0.1 eV in 161 of 791 voids. In 5% of hops the motion across the top is chiefly the host's, so the barrier of the guest's own step may differ. In 15 cases, a search twice as hard from another seed moved 90 solution energies by a mean of 0.24 eV (31% of their mean size): 22 down and 14 up by over 0.1 eV, and at worst by 2.0. It moved 88 barriers by a mean of 0.29 eV (22% of their mean size): 22 down and 24 up by over 0.1 eV, and at worst by 2.5. It moved those 15 cases' mean barriers by a mean of 0.16 eV (12% of their mean size). Going from the one k-point to the mesh moved 1309 barriers of voids and vacancies by a mean of 0.05 eV (5% of their mean size), and a 3×3×3 mesh then moved 16 voids' barriers by a mean of 0.02 eV (1% of their mean size). VASP's r²SCAN, on the same structures, differed from 23 barriers by a mean of 0.005 eV (0.5% of their mean size). The test of a top's order left 13 voids' barriers unchanged, 12 of them in metallic glasses. Three more, in trial cells of nitrides, gave no comparison, as the repeat found a lower start. No larger cell was tried.", "the_host": {"cells": "3 periodic cells with no surface, chosen from four or five for a low energy and no strong Bragg peak, though so small a cell can be partly ordered or demixed. Learned potentials quenched them from the melt (NEP89, under 1 GPa, at about 200 and 600 K/ps; PET-MAD-S 1.6 at about 1000 K/ps), with springs to keep hot anions from pairing. The learned PET-MAD-S 1.6 annealed each briefly and kept whichever of 550 or more local disturbances, swaps of unlike atoms among them, lowered it, and r²SCAN relaxed it to about zero stress. Such a glass can still settle further, and a deposited film can be more porous, less pure or crystalline.", "atoms_in_a_cell": {"N": 20, "W": 80}, "in_r²SCAN_without_spin": {"density_g_cm3": 17.42, "one_cell's_rough_bulk_modulus_GPa": 300, "states_at_the_Fermi_level_per_eV_and_atom": 0.53, "mean_Bader_charges_e": {"N": -1.56, "W": 0.39}}}, "over_the_voids": {"solution_energy_eV": {"count": 6, "mean": {"r²SCAN": -0.68, "PBEsol": -0.75, "RPBE": -0.6}, "r²SCAN's_range": [-2.09, 0.61], "r²SCAN's_standard_error": 0.46, "methods'_agreement_beyond_0.05_eV": {"on_each_member's_sign": {"agree": 5, "disagree": 0, "too_close_to_tell": 1}, "on_each_pair's_order": {"agree": 14, "disagree": 1}}}, "barrier_eV": {"count": 6, "mean": {"r²SCAN": 2.21, "PBEsol": 2.21, "RPBE": 2.05}, "r²SCAN's_range": [1.48, 2.81], "r²SCAN's_standard_error": 0.21, "methods'_agreement_beyond_0.05_eV": {"on_each_member's_sign": {"agree": 6, "disagree": 0}, "on_each_pair's_order": {"agree": 14, "disagree": 0, "too_close_to_tell": 1}}}, "top_over_the_element_eV": {"count": 6, "mean": {"r²SCAN": 1.54, "PBEsol": 1.47, "RPBE": 1.46}, "r²SCAN's_range": [-0.61, 2.61], "r²SCAN's_standard_error": 0.5, "methods'_agreement_beyond_0.05_eV": {"on_each_member's_sign": {"agree": 6, "disagree": 0}, "on_each_pair's_order": {"agree": 14, "disagree": 1}}}}, "voids": [{"cell": 1, "doubts": ["Some of these results are doubtful; see the notes after them."], "solution_energy_eV": {"r²SCAN": -0.08, "PBEsol": -0.14, "RPBE": -0.17}, "barrier_eV": {"r²SCAN": 2.69, "PBEsol": 2.69, "RPBE": 2.49}, "top_over_the_element_eV": {"r²SCAN": 2.61, "PBEsol": 2.55, "RPBE": 2.31}, "end_over_start_eV": {"r²SCAN": 2.67, "PBEsol": 2.66, "RPBE": 2.48}, "log10_of_the_hop's_rate_per_s": {"100 °C": {"r²SCAN": -23.4, "PBEsol": -23.5, "RPBE": -20.7, "spread": 2.8}, "400 °C": {"r²SCAN": -7.0, "PBEsol": -7.0, "RPBE": -5.5, "spread": 1.5}}, "in_r²SCAN": {"start's_distance_from_the_void_Å": 0.8, "at_the_start": {"neighbours": {"W": {"count": 10, "shortest_Å": 2.48, "mean_Å": 2.72}}, "charge_e": -1.43, "volume_Å³": 18.2, "moment_μB": 0.0, "atoms_near": "W 2.16 -0.44 1.13; W -0.75 2.18 1.09; W -2.07 -0.33 -1.54; W 1.99 -0.13 -1.85; W -0.46 -2.51 0.96; W -0.77 1.91 -1.79; W -2.52 -0.29 1.07; W 0.18 -2.39 -1.52; W -0.11 -0.42 2.83; W 2.17 1.95 -0.36; N -1.57 0.85 2.36; N -1.16 -1.59 -2.82; N 1.03 3.13 1.01; W 0.01 -0.07 -3.55"}, "host_atoms_displaced_over_1_Å_at_the_start": {"N": 2}, "rise_in_the_cell's_pressure_on_insertion_GPa": 3.43, "estimated_change_at_a_relaxed_volume_eV": {"solution_energy": -0.18, "barrier": -0.12}, "at_the_top": {"neighbours": {"W": {"count": 8, "shortest_Å": 2.5, "mean_Å": 2.64}}, "charge_e": -1.39, "volume_Å³": 18.8, "moment_μB": 0.0, "atoms_near": "W -2.37 0.47 -0.62; W 2.14 0.31 1.32; W 1.79 -1.76 -0.40; W -0.96 0.24 2.43; W -0.17 2.57 -0.55; W -0.33 -1.64 -2.10; W -2.02 -1.90 0.30; W 1.57 0.87 -2.15; N 0.67 1.47 2.46; W -1.86 2.51 1.43; W -1.38 1.07 -2.96; W 1.45 -2.00 2.47"}, "moving_most_across_the_top": "the guest", "at_the_end": {"neighbours": {"W": {"count": 9, "shortest_Å": 2.44, "mean_Å": 2.67}}, "charge_e": -1.5, "volume_Å³": 18.5, "moment_μB": 0.0}, "jump_Å": 2.51, "neighbours_left_behind": 5, "other_atoms_that_moved_over_1_Å": ["W 1.4"], "band": [[0.0, 0.0], [0.3, 0.58], [0.7, 1.71], [1.3, 2.49], [1.8, 2.65], [2.2, 2.7], [2.5, 2.54]], "other_bands'_tops_eV": ["4.15", "4.56", "4.21 (to no well)", "4.21 (unfinished)", "4.48 (unfinished)"], "moved_with_spin": false, "rise_in_the_cell's_pressure_from_start_to_top_GPa": 1.03}, "notes_on_the_results": {"doubts": ["The end lies under 0.05 eV below the top, on the band or in the single points, so the guest may fall straight back."]}}, {"cell": 1, "solution_energy_eV": {"r²SCAN": 0.12, "PBEsol": -0.03, "RPBE": 0.04}, "barrier_eV": {"r²SCAN": 2.09, "PBEsol": 2.07, "RPBE": 1.95}, "top_over_the_element_eV": {"r²SCAN": 2.21, "PBEsol": 2.03, "RPBE": 1.99}, "end_over_start_eV": {"r²SCAN": 0.49, "PBEsol": 0.62, "RPBE": 0.47}, "log10_of_the_hop's_rate_per_s": {"100 °C": {"r²SCAN": -15.4, "PBEsol": -15.0, "RPBE": -13.4, "spread": 2.0}, "400 °C": {"r²SCAN": -2.5, "PBEsol": -2.3, "RPBE": -1.4, "spread": 1.1}}, "in_r²SCAN": {"start's_distance_from_the_void_Å": 4.4, "at_the_start": {"neighbours": {"W": {"count": 10, "shortest_Å": 2.48, "mean_Å": 2.79}}, "charge_e": -1.32, "volume_Å³": 18.9, "moment_μB": 0.0}, "host_atoms_displaced_over_1_Å_at_the_start": {"W": 1}, "rise_in_the_cell's_pressure_on_insertion_GPa": 3.27, "estimated_change_at_a_relaxed_volume_eV": {"solution_energy": -0.17, "barrier": -0.11}, "at_the_top": {"neighbours": {"W": {"count": 9, "shortest_Å": 2.43, "mean_Å": 2.76}}, "charge_e": -1.38, "volume_Å³": 19.1, "moment_μB": 0.0, "atoms_near": "W 0.19 1.94 1.46; W 1.77 -0.91 -1.50; W -2.00 -0.24 1.56; W -1.41 -1.43 -1.60; W 0.39 2.10 -1.51; W -0.08 -2.62 0.67; W -2.22 1.99 -0.14; N 2.98 -0.38 0.26; W 0.69 -1.16 2.85; W -0.02 0.09 -3.34; W 2.78 0.46 2.11"}, "moving_most_across_the_top": "the guest", "at_the_end": {"neighbours": {"N": {"count": 1, "shortest_Å": 2.32, "mean_Å": 2.32}, "W": {"count": 10, "shortest_Å": 2.52, "mean_Å": 2.79}}, "charge_e": -1.22, "volume_Å³": 18.8, "moment_μB": 0.0}, "jump_Å": 3.33, "neighbours_left_behind": 7, "other_atoms_that_moved_over_1_Å": ["W 2.3", "W 1.7", "N 1.3"], "band": [[0.0, 0.0], [0.3, 0.43], [1.0, 1.46], [1.3, 1.93], [1.5, 2.1], [1.7, 1.75], [1.9, 1.88], [2.6, 2.12], [3.2, 1.47], [3.4, 0.95], [3.3, 0.6]], "other_bands'_tops_eV": ["2.55 (unfinished)", "2.97 (unfinished)", "3.09 (unfinished)", "3.54 (unfinished)", "3.55 (unfinished)"], "moved_with_spin": false, "rise_in_the_cell's_pressure_from_start_to_top_GPa": 0.95}}, {"cell": 2, "took_the_site_of_a_host_atom": "W", "doubts": ["Some of these results are doubtful; see the notes after them."], "solution_energy_eV": {"r²SCAN": 0.61, "PBEsol": 0.57, "RPBE": 0.62}, "barrier_eV": {"r²SCAN": 1.83, "PBEsol": 1.88, "RPBE": 1.8}, "top_over_the_element_eV": {"r²SCAN": 2.44, "PBEsol": 2.44, "RPBE": 2.42}, "end_over_start_eV": {"r²SCAN": 1.62, "PBEsol": 1.65, "RPBE": 1.58}, "log10_of_the_hop's_rate_per_s": {"100 °C": {"r²SCAN": -11.8, "PBEsol": -12.5, "RPBE": -11.4, "spread": 1.1}, "400 °C": {"r²SCAN": -0.5, "PBEsol": -0.9, "RPBE": -0.3, "spread": 0.6}}, "host_settled_in_another_run_by_eV": {"r²SCAN": 0.29}, "in_r²SCAN": {"start's_distance_from_the_void_Å": 1.8, "at_the_start": {"neighbours": {"W": {"count": 9, "shortest_Å": 2.49, "mean_Å": 2.73}}, "charge_e": -1.4, "volume_Å³": 19.4, "moment_μB": 0.0, "atoms_near": "W 0.04 2.03 -1.44; W -2.26 -1.21 0.44; W 1.97 -1.69 0.46; W 1.14 0.83 2.26; W -0.19 -2.36 -1.35; W -0.23 -1.90 2.05; W 1.85 -0.46 -2.07; W -2.05 0.19 -2.01; W -1.26 2.32 1.41; N 2.39 2.07 0.99; W -3.23 1.25 0.26; W 3.54 0.46 0.49"}, "host_atoms_displaced_over_1_Å_at_the_start": {"N": 2, "W": 3}, "rise_in_the_cell's_pressure_on_insertion_GPa": 3.15, "estimated_change_at_a_relaxed_volume_eV": {"solution_energy": -0.22, "barrier": 0.04}, "at_the_top": {"neighbours": {"W": {"count": 10, "shortest_Å": 2.42, "mean_Å": 2.78}}, "charge_e": -1.2, "volume_Å³": 17.8, "moment_μB": 0.0}, "moving_most_across_the_top": "N, 6.5 Å from the guest", "at_the_end": {"neighbours": {"N": {"count": 1, "shortest_Å": 2.52, "mean_Å": 2.52}, "W": {"count": 10, "shortest_Å": 2.42, "mean_Å": 2.78}}, "charge_e": -1.24, "volume_Å³": 17.8, "moment_μB": 0.0}, "jump_Å": 2.16, "neighbours_left_behind": 4, "other_atoms_that_moved_over_1_Å": ["W 2.2", "W 1.9", "N 1.3"], "band": [[0.0, 0.0], [0.2, 0.32], [0.5, 0.88], [0.8, 1.34], [1.1, 1.66], [1.5, 1.29], [1.6, 1.24], [1.7, 1.67], [1.9, 1.83], [2.1, 1.83], [2.2, 1.64]], "other_bands'_tops_eV": ["2.44 (unfinished)", "4.01 (unfinished)"], "proposed_paths_that_gave_no_band": 1, "moved_with_spin": false, "rise_in_the_cell's_pressure_from_start_to_top_GPa": -0.35}, "notes_on_the_results": {"doubts": ["The motion across the top is chiefly that of other atoms, so the barrier of the hopping atom's own step may differ."]}}, {"cell": 2, "solution_energy_eV": {"r²SCAN": -0.65, "PBEsol": -0.6, "RPBE": -0.59}, "barrier_eV": {"r²SCAN": 2.39, "PBEsol": 2.28, "RPBE": 2.25}, "top_over_the_element_eV": {"r²SCAN": 1.75, "PBEsol": 1.69, "RPBE": 1.66}, "end_over_start_eV": {"r²SCAN": 2.32, "PBEsol": 2.11, "RPBE": 2.15}, "log10_of_the_hop's_rate_per_s": {"100 °C": {"r²SCAN": -19.4, "PBEsol": -18.0, "RPBE": -17.6, "spread": 1.8}, "400 °C": {"r²SCAN": -4.8, "PBEsol": -4.0, "RPBE": -3.7, "spread": 1.1}}, "host_settled_by_eV": {"r²SCAN": 0.21}, "in_r²SCAN": {"start's_distance_from_the_void_Å": 3.4, "at_the_start": {"neighbours": {"W": {"count": 9, "shortest_Å": 2.49, "mean_Å": 2.71}}, "charge_e": -1.42, "volume_Å³": 19.2, "moment_μB": 0.0, "atoms_near": "W 2.26 -0.21 -1.03; W 1.09 2.08 0.88; W -1.27 -1.64 1.43; W -1.98 -0.49 -1.56; W 0.74 -2.47 -0.61; W -1.79 1.85 0.95; W 0.08 0.57 2.76; W -0.55 2.40 -1.49; N -1.94 0.17 2.31; N -0.92 0.71 -2.82; N 2.89 1.08 0.43; W 2.59 -0.30 1.93; N 0.28 -2.98 1.46; N 1.85 0.22 -2.97"}, "host_atoms_displaced_over_1_Å_at_the_start": {"W": 1}, "rise_in_the_cell's_pressure_on_insertion_GPa": 3.52, "estimated_change_at_a_relaxed_volume_eV": {"solution_energy": -0.3, "barrier": -0.01}, "at_the_top": {"neighbours": {"N": {"count": 1, "shortest_Å": 2.06, "mean_Å": 2.06}, "W": {"count": 10, "shortest_Å": 2.44, "mean_Å": 2.91}}, "charge_e": -0.81, "volume_Å³": 18.5, "moment_μB": 0.0, "atoms_near": "N -1.56 0.73 -1.14; W 2.10 -0.39 1.19; W -2.37 -0.44 0.82; N 2.57 -0.01 -0.74; W 0.32 -2.30 1.42; W -0.97 2.54 0.32; W -0.04 1.62 -2.23; W -0.50 -2.75 -0.99; W 2.29 1.99 -0.49; W 0.55 1.77 2.53; W 2.33 -2.07 -0.98; N -2.40 -2.12 -1.01; W -2.04 -0.70 -2.66; N -0.27 -1.82 -2.90"}, "moving_most_across_the_top": "the guest", "at_the_end": {"neighbours": {"N": {"count": 1, "shortest_Å": 2.01, "mean_Å": 2.01}, "W": {"count": 10, "shortest_Å": 2.5, "mean_Å": 2.87}}, "charge_e": -0.75, "volume_Å³": 17.8, "moment_μB": 0.0}, "jump_Å": 2.45, "neighbours_left_behind": 5, "other_atoms_that_moved_over_1_Å": ["N 1.4"], "band": [[0.0, 0.0], [0.1, 0.53], [0.3, 0.97], [0.8, 1.9], [1.4, 1.99], [1.8, 2.14], [2.0, 2.34], [2.5, 2.27]], "other_bands'_tops_eV": ["2.34", "2.35", "3.49 (unfinished)", "4.72 (unfinished)"], "moved_with_spin": false, "rise_in_the_cell's_pressure_from_start_to_top_GPa": 0.06}}, {"cell": 3, "doubts": ["Some of these results are doubtful; see the notes after them."], "solution_energy_eV": {"r²SCAN": -1.97, "PBEsol": -2.06, "RPBE": -1.79}, "barrier_eV": {"r²SCAN": 2.81, "PBEsol": 2.82, "RPBE": 2.45}, "top_over_the_element_eV": {"r²SCAN": 0.84, "PBEsol": 0.76, "RPBE": 0.66}, "end_over_start_eV": {"r²SCAN": 1.18, "PBEsol": 1.43, "RPBE": 1.0}, "log10_of_the_hop's_rate_per_s": {"100 °C": {"r²SCAN": -25.1, "PBEsol": -25.2, "RPBE": -20.2, "spread": 5.0}, "400 °C": {"r²SCAN": -7.9, "PBEsol": -8.0, "RPBE": -5.2, "spread": 2.8}}, "host_settled_by_eV": {"r²SCAN": 0.41}, "in_r²SCAN": {"start's_distance_from_the_void_Å": 0.8, "at_the_start": {"neighbours": {"W": {"count": 9, "shortest_Å": 2.59, "mean_Å": 2.87}}, "charge_e": -0.96, "volume_Å³": 19.7, "moment_μB": 0.0, "atoms_near": "W 1.38 -2.17 0.35; N -0.44 2.63 0.58; W 1.26 2.40 -0.34; W 0.63 -0.81 -2.54; W -1.71 -0.61 2.09; N -1.99 1.53 -1.27; W 1.16 -0.51 2.52; W -2.16 -1.76 -0.45; W 2.84 0.43 -0.03; N -0.32 0.82 2.80; N -1.52 -1.34 -2.33; W -3.13 0.80 0.23; N 2.56 -0.38 -1.95; W -0.52 1.99 -2.54; N 0.90 -2.67 -1.69; W -1.61 2.34 2.20"}, "host_atoms_displaced_over_1_Å_at_the_start": {"N": 3, "W": 4}, "rise_in_the_cell's_pressure_on_insertion_GPa": 1.12, "estimated_change_at_a_relaxed_volume_eV": {"solution_energy": -0.01, "barrier": -0.18}, "at_the_top": {"neighbours": {"W": {"count": 7, "shortest_Å": 2.56, "mean_Å": 2.82}}, "charge_e": -1.08, "volume_Å³": 22.6, "moment_μB": 0.0, "atoms_near": "W 2.15 -0.76 -1.15; W 0.90 1.44 2.02; W -1.98 1.26 1.32; W -2.39 0.10 -1.25; W -0.56 -2.42 1.13; N 0.62 -1.01 -2.60; W 2.25 2.20 -0.17; N 2.89 -1.32 0.60; W -0.94 -0.63 3.04; N -0.61 2.70 1.95; W 0.37 0.86 -3.37; W 0.41 -2.95 -1.86; W 2.19 -1.50 2.42"}, "moving_most_across_the_top": "the guest", "at_the_end": {"neighbours": {"W": {"count": 9, "shortest_Å": 2.49, "mean_Å": 2.77}}, "charge_e": -1.28, "volume_Å³": 20.2, "moment_μB": 0.0}, "jump_Å": 2.63, "neighbours_left_behind": 5, "other_atoms_that_moved_over_1_Å": ["N 1.6", "W 1.2"], "band": [[0.0, 0.0], [0.1, 0.11], [0.1, 0.13], [0.5, 1.15], [1.3, 2.33], [2.0, 2.84], [2.4, 2.4], [2.5, 2.37], [2.6, 2.05], [2.6, 1.74], [2.6, 1.46]], "other_bands'_tops_eV": ["3.95 (unfinished)", "4.04 (unfinished)", "4.09 (unfinished)", "5.01 (unfinished)"], "proposed_paths_that_gave_no_band": 1, "moved_with_spin": false, "rise_in_the_cell's_pressure_from_start_to_top_GPa": 2.65}, "notes_on_the_results": {"doubts": ["The host settled by 0.4 eV around this guest, so its cell is no longer quite the one that other guests met."]}}, {"cell": 3, "doubts": ["Some of these results are doubtful; see the notes after them."], "solution_energy_eV": {"r²SCAN": -2.09, "PBEsol": -2.21, "RPBE": -1.7}, "barrier_eV": {"r²SCAN": 1.48, "PBEsol": 1.55, "RPBE": 1.39}, "top_over_the_element_eV": {"r²SCAN": -0.61, "PBEsol": -0.66, "RPBE": -0.31}, "end_over_start_eV": {"r²SCAN": -0.32, "PBEsol": -0.15, "RPBE": -0.28}, "log10_of_the_hop's_rate_per_s": {"100 °C": {"r²SCAN": -7.0, "PBEsol": -8.0, "RPBE": -5.9, "spread": 2.1}, "400 °C": {"r²SCAN": 2.1, "PBEsol": 1.6, "RPBE": 2.7, "spread": 1.1}}, "host_settled_in_another_run_by_eV": {"r²SCAN": 0.29}, "in_r²SCAN": {"start's_distance_from_the_void_Å": 0.5, "at_the_start": {"neighbours": {"W": {"count": 12, "shortest_Å": 2.64, "mean_Å": 2.85}}, "charge_e": -1.37, "volume_Å³": 18.5, "moment_μB": 0.0, "atoms_near": "W 1.36 -2.24 0.26; W -2.18 -1.51 0.14; W 1.36 1.84 -1.43; W 0.93 2.03 1.52; W -1.13 2.46 -0.42; W 2.74 0.18 0.11; W -1.98 0.68 1.80; W -1.16 0.62 -2.47; W 1.42 -0.98 -2.40; W 1.34 -0.67 2.55; W -0.78 -2.30 -1.92; N -0.66 -0.11 3.20; W -0.98 -2.03 2.56"}, "host_atoms_displaced_over_1_Å_at_the_start": {"N": 6, "W": 1}, "rise_in_the_cell's_pressure_on_insertion_GPa": 0.87, "estimated_change_at_a_relaxed_volume_eV": {"solution_energy": -0.02, "barrier": -0.01}, "at_the_top": {"neighbours": {"W": {"count": 12, "shortest_Å": 2.6, "mean_Å": 2.9}}, "charge_e": -1.24, "volume_Å³": 19.5, "moment_μB": 0.0, "atoms_near": "W -2.18 -1.40 -0.06; W 1.53 -2.13 -0.11; W 1.01 2.04 1.31; W -1.13 2.37 -0.57; W 2.83 0.27 -0.14; W 1.42 1.88 -1.61; W -0.64 -2.02 1.97; W -1.04 0.75 -2.62; W 1.68 -0.79 2.40; W -0.63 -2.21 -2.18; W 1.48 -0.74 -2.69; W -2.83 0.88 1.62"}, "moving_most_across_the_top": "W, 3.4 Å from the guest", "at_the_end": {"neighbours": {"W": {"count": 11, "shortest_Å": 2.62, "mean_Å": 2.83}}, "charge_e": -1.28, "volume_Å³": 18.9, "moment_μB": 0.0}, "jump_Å": 2.53, "neighbours_left_behind": 5, "other_atoms_that_moved_over_1_Å": ["W 1.9", "N 1.8", "W 1.8", "N 1.6", "W 1.2"], "band": [[0.0, 0.0], [0.1, 0.29], [0.1, 0.38], [0.1, 0.54], [0.2, 0.04], [0.2, 0.42], [0.3], [0.2, 0.41], [1.0, 1.36], [2.1, 0.25], [2.5, -0.17]], "other_bands'_tops_eV": ["3.39", "3.39 (unfinished)", "4.91 (unfinished)", "6.94 (unfinished)", "7.45 (unfinished)"], "moved_with_spin": false, "rise_in_the_cell's_pressure_from_start_to_top_GPa": 0.24}, "notes_on_the_results": {"doubts": ["The motion across the top is chiefly that of other atoms, so the barrier of the hopping atom's own step may differ."]}}], "run_times": ["a search for paths on the learned potential PET-MAD-S 1.6 (101 atoms): 7,332 s on 16 vCPUs (AMD EPYC).", "r²SCAN relaxations and elastic bands in our DFT code, for a guest in a void, 15 runs (101 atoms): 36 to 220 s each on one H100.", "searches for saddles and their ends with a learned potential, and not DFT, 7 runs (101 atoms): 71 to 159 s each on one shared H100.", "searches for lower electronic states, and single points in r²SCAN, PBEsol and RPBE, in our DFT code, 8 runs (100 to 101 atoms): 33 to 111 s each on one H100.", "a search for paths on the learned potential PET-MAD-S 1.6, 2 runs (101 atoms): 1,107 to 1,671 s each on 4 vCPUs (AMD EPYC).", "r²SCAN relaxation of an element's crystal in our DFT code (1 atoms): 10 s on 8 vCPUs (AMD EPYC).", "PBEsol relaxation of an element's crystal in our DFT code (1 atoms): 7 s on 8 vCPUs (AMD EPYC).", "RPBE relaxation of an element's crystal in our DFT code (1 atoms): 7 s on 8 vCPUs (AMD EPYC).", "searches for lower electronic states, and single points in r²SCAN, PBEsol and RPBE, in our DFT code, 3 runs (100 atoms): 873 to 1,026 s each on 16 vCPUs (AMD EPYC)."]}